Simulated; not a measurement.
{"formula": "SrSc2S4", "space_group": "Pnma", "property": "point defect", "of": {"defect": "Mg on Sc's site", "site": ["Sc", "4c", 0.0598, 0.25, 0.3903]}, "method": {"name": "HSE06 supercell at one k-point, with the atoms held where r²SCAN left them after a search in PBEsol, and corrected for its size", "program": "VASP 6.6.1, with our DFT code for the band gap and the permittivities, and pydefect 0.10.1 for the correction", "known_error": "Only two deep acceptors' levels were checked, which were 0.06 and 0.13 eV deeper than measured."}, "notes": ["This Mg has no valence electron left to give once the defect's charge is −1, so at +1 the further holes are on the host's atoms. Only the nearest neighbours are listed, so longer bonds may be left out.", "The remaining notes are on the crystal's structure and ground state.", "The gap in r²SCAN is typically 20 to 30% too narrow, by our tests."], "values": {"host_band_gap_eV": 2.33, "stable_charges": [1, -1], "transition_levels": [{"charges": "+1/-1", "above_valence_band_eV": 0.26, "below_conduction_band_eV": 2.07}]}, "structure": {"cell": {"a": 11.692, "b": 3.793, "c": 13.707}, "sites": [["Sr", "4c", 0.2392, 0.25, 0.1661], ["Sc", "4c", 0.0598, 0.25, 0.3903], ["Sc", "4c", 0.0811, 0.25, 0.9014], ["S", "4c", 0.0863, 0.25, 0.5747], ["S", "4c", 0.2964, 0.25, 0.8398], ["S", "4c", 0.3777, 0.25, 0.5269], ["S", "4c", 0.4721, 0.25, 0.2844]], "relaxed_in": "r²SCAN", "starting_structure": "a measured one from the Crystallography Open Database"}, "ground_state": {"method": "r²SCAN", "program": "our DFT code", "energy_above_hull_meV_per_atom": 0, "magnetic_order": "none"}, "notes_on_the_results": {"notes": ["Charges from +1 to −1 were calculated, in a supercell of 84 atoms whose images lie 11.4 Å apart. There, at one mean-value k-point, away from Γ, VASP relaxed ten defect structures with PBEsol, and then, with r²SCAN, the best at each charge that the defect held. A relaxation stops, often at its first step in the second functional, once it is predicted to gain under 4 meV more in the first or 8 meV in the second, and that gain is counted. One that runs out of steps may have up to 50 meV left. The size correction (after Kumagai and Oba) uses a static permittivity of 15.1 to 18.8 by axis. Of two sites it is on the one that is lowest at a charge of −1, by 0.14 eV in PBEsol. Its other charges were started only there, and on another site its levels may differ.", "VASP then ran HSE06 on three of the defect's structures and on the perfect cell, with the atoms held. Those are the states that were stable in r²SCAN or might become so, and the hybrid hasn't tested any other charge. The valence-band top is the perfect cell's highest level, moved by r²SCAN's step from its k-point to the true top, and the gap of 2.3 eV is HSE06's by our DFT code.", "As the Fermi level rises through the gap, the defect's charge goes from +1 to −1. (+1/−1) lies 0.26 eV above the valence-band top and 2.07 eV below the conduction-band bottom. It takes more than one electron at once (negative U), and there the charge 0 lies 0.22 eV higher by a hydrogen-like estimate.", "Counting from the valence-band top, the study from r²SCAN's energies, in the same gap, has (+1/−1) at 0.16 eV.", "At a charge of −1, it has 6 S at 2.55 to 2.67 Å, where Sc had 6 S at 2.55 to 2.63 Å. At a charge of +1, it has 6 S at 2.42 to 2.69 Å, where Sc had 6 S at 2.55 to 2.63 Å, and lies 0.5 Å off the site, and two S have formed a bond of 2.14 Å."]}, "run_times": {"this_property": ["Our DFT code, r²SCAN single point (28 atoms, 20 k-points): 49 s on 4 vCPUs (Intel Xeon Platinum 8259CL).", "Our DFT code, HSE06 single point with band energies (28 atoms, 24 k-points, bands at 2 k-points): 4.1 min on 32 vCPUs (AMD EPYC).", "Our DFT code, r²SCAN single point with band energies (28 atoms, 48 k-points, bands at 4 k-points): 11 s on 16 vCPUs (AMD EPYC).", "Our DFT code, r²SCAN DFPT Γ-point phonons, permittivity and Born charges with their ground state (28 atoms, 24 k-points, further k-points of its own for the field's response): 2.6 min on 16 vCPUs (AMD EPYC).", "pydefect, finite-size charge corrections, 19 runs: 2 to 6 s each on 4 vCPUs, summing to 54 s.", "Its runs, timed or not, include those on the perfect crystal, and the semilocal search for the defect's structures."]}}